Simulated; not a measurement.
{"formula": "Tl2CuHgBr6", "space_group": "C2/m", "property": "electric field gradients and quadrupole couplings", "method": {"name": "r²SCAN+U+rVV10 (U = 3 eV on Cu)", "program": "dft", "known_error": "These runs use the DFT code's usual PAW data, as the ground state did."}, "notes": ["The gradients are for atoms at rest. Vzz is the tensor's principal value of largest size. A coupling is the size of eQVzz/h, for the isotope's tabulated quadrupole moment Q (Stone, IAEA, INDC(NDS)-0833, 2021). A site's number counts its element's sites in the structure's order.", "Spin–orbit coupling is left out, which can move the gradients at and beside Tl and Hg. In our tests it moved some heavy elements' by next to nothing, and Bi's in Bi₂Se₃ by over half.", "We haven't compared a gradient at Tl and Hg with measurement, so the known error doesn't cover it.", "The gradients are those of the magnetic state, whose order, uneven filling of the orbitals or slight distortion can give a site a gradient or an asymmetry that the structure's symmetry forbids. Where it makes a site's atoms differ, the largest is given. An NQR line leaves out the hyperfine field of that order, which would split it.", "The remaining notes are on the crystal's structure and ground state.", "In our tests on five chlorides and bromides, the gap in r²SCAN with a U was up to 1.5 eV too narrow.", "r²SCAN+U+rVV10 can choose the wrong magnetic order, or give one to a crystal that really has none.", "Where Cu is beyond divalent, the gap and the moments can be false: r²SCAN with a U gave both to LaCuO₃, whose films are paramagnetic metals (Wang et al., arXiv:2504.07369, 2025)."], "caution": "The crystal's structure or ground state is in some doubt; see the notes after the results.", "structure": {"cell": {"a": 12.026, "b": 7.21, "c": 8.171, "beta": 120.27}, "sites": [["Tl", "4i", 0.2805, 0, 0.7929], ["Cu", "2a", 0, 0, 0], ["Hg", "2d", 0, 0.5, 0.5], ["Br", "4i", 0.2634, 0, 0.3609], ["Br", "8j", 0.0507, 0.2371, 0.8359]], "relaxed_in": "r²SCAN+U+rVV10 (U = 3 eV on Cu)", "starting_structure": "a calculated one from the Alexandria database"}, "values": {"sites": {"Tl": {"Vzz_1e21_V_per_m2": -3.22, "asymmetry": 0.04}, "Cu": {"Vzz_1e21_V_per_m2": -8.07, "asymmetry": 0.02, "isotope": "63Cu", "quadrupole_coupling_size_MHz": 42.9, "highest_NQR_line_MHz": 21.5}, "Hg": {"Vzz_1e21_V_per_m2": -47.2, "asymmetry": 0.16, "Vzz_axis": "towards a neighbouring Br", "isotope": "201Hg", "quadrupole_coupling_size_MHz": 442, "highest_NQR_line_MHz": 222}, "Br1": {"Vzz_1e21_V_per_m2": 46.4, "asymmetry": 0.04, "isotope": "79Br", "quadrupole_coupling_size_MHz": 346, "highest_NQR_line_MHz": 173}, "Br2": {"Vzz_1e21_V_per_m2": 27.7, "asymmetry": 0.15, "isotope": "79Br", "quadrupole_coupling_size_MHz": 207, "highest_NQR_line_MHz": 104}}}, "ground_state": {"method": "r²SCAN+U+rVV10", "program": "dft", "energy_above_hull_meV_per_atom": 28, "magnetic_order": "antiferromagnetic"}, "notes_on_the_results": {"notes": ["The remaining notes are on the crystal's structure and ground state.", "The electrons with a U may settle in several states, and this is the lowest that a search found in this cell."]}, "run_times": {"this_property": ["r²SCAN+U+rVV10 single point with electric field gradients (20 atoms, 72 k-points, spin-polarised): 28 s on 16 vCPUs (Intel Xeon)."]}}